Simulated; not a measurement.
{"material": "amorphous Pr₁O₀.₉₁N₀.₃₉ on Si", "family": "amorphous insulators on silicon, germanium and other cubic channels", "design": {"channel": "Si", "host": "Pr", "guest": null, "share": 0.4, "nitrogen": 0.3}, "what": "one periodic stack of partly crystallised Pr₁O₀.₉₁N₀.₃₉ and Si(001), with two interfaces", "formula": "Pr46N22O52Si88", "method": "A stack is periodic, with two abrupt interfaces on Si(001), and has no native oxide, interlayer, hydrogen or fixed charge. The insulator has just enough extra anions to take the electrons of the faces' cut bonds. The insulator was melted and quenched between the faces by the learned potential PET-MAD, with every mass set to 25 u, under restraints that keep the channel whole, its back bonds free of anions, the anions apart and the film unpolarised. Then r²SCAN relaxed it for up to about eight steps at one k-point, with the channel's inner planes held, and lined up the two sides by the potentials at their atoms. The insulator's edges are medians over 6 cells of the glass alone, which PET-MAD quenched and r²SCAN relaxed. They are from PBE0 with 1/ε∞ of exact exchange, in one snapshot of PET-MAD's zero-point and 300 K vibrations. The channel's edges are HSE06's at r²SCAN's lattice, with the valence edge raised as spin–orbit coupling raises r²SCAN's. The code is our DFT code, but for the channel's lattice and spin–orbit shift and the glass's ε∞, which are VASP's.", "check_against_measurements": {"summary": "This method failed its check, against internal photoemission from one group on 12 channels and photoemission from seven groups on silicon. Between channels, a change in the insulator's conduction edge over the channel's valence edge was 0.68 eV off (root mean square), where 0.5 was allowed and predicting no change gives 0.70. A change of insulator was 0.69 eV off for electrons, against 0.64, and 0.87 for holes, against 0.92. Without silica, both were about twice as far off as predicting no change. Against internal photoemission, the conduction edges of insulators other than silica lay 0.5 eV too low on silicon, on average, and 0.5 eV too high on germanium. Barriers for holes were 0.7 eV too high on average, and Al₂O₃'s and HfO₂'s on silicon 0.9 to 2.3 eV too high. Nine of the alloy channels weren't compared, SiGe among them. The channel's gap, which the barrier for electrons subtracts, is unchecked, as are the density, the permittivity and the bonds.", "properties": {}}, "known_limit": "Where our DFT code holds a lanthanide's 4f shell in the core, it uses pslibrary's PAW files with an added f projector. That projector was set by agreement with VASP, so a repeat in VASP isn't wholly independent.", "caveats": ["The potential feels no long-range field, and it sets where the ions near the interface end up, and so the interface's dipole. Melting eight pairs again in r²SCAN moved their mean barriers by up to 0.7 eV, and the standard errors leave that out.", "A stack has a gap if r²SCAN gives it over 0.3 eV at its one k-point. The others are averaged in, and the mean is unsound if they are the majority.", "The learned potential treated Pr as La. DFT has Pr with its 4f shell in the core, so the edges leave out any 4f levels.", "By our own rule, a cell is partly crystallised if its cations' strongest Bragg peak is over half a perfect crystal's. Glassy ones have 0.15 to 0.4 of it, and some lie between.", "The hybrid's gaps of these glasses can miss those of real films by about 2 eV either way. Silica's is 9.9 eV against a measured 8.9 (Afanas'ev and Stesmans, 2000)."], "this_stack": {"electron_barrier_ev": 0.233, "hole_barrier_ev": 1.548, "r2scan_gap_at_one_k_point_ev": 0.784}, "mean_of_all_stacks": {"electron_barrier_ev": 0.699, "hole_barrier_ev": 1.082, "percent_with_a_gap": 60.0}, "partly_crystallised": true, "strongest_bragg_peak_of_the_cations": 0.567, "mean_atom_of_the_channel_faces": {"bonds_to_insulator_anions": 2.0, "bonds_to_insulator_cations": 0.0, "bonds_along_the_face": 0.0, "share_with_under_four_bonds": 0.0}, "largest_force_left_ev_angstrom": 0.289, "quench_ps": 14.1, "structure_from_learned_potential": {"lattice_angstrom": [[10.88, 0.0, 0.0], [0.0, 10.88, 0.0], [0.0, 0.0, 34.239]], "sites_fractional": [["Si", 0.0217, 0.031, 0.3998], ["Si", 0.2334, 0.2352, 0.3912], ["Si", 0.9652, 0.4761, 0.4016], ["Si", 0.2777, 0.7731, 0.4021], ["Si", 0.4741, 0.9941, 0.3995], ["Si", 0.775, 0.2633, 0.4019], ["Si", 0.5123, 0.5226, 0.3987], ["Si", 0.7255, 0.743, 0.399], ["Si", 0.1175, 0.3842, 0.3586], ["Si", 0.3741, 0.1242, 0.3546], ["Si", 0.1249, 0.8754, 0.3611], ["Si", 0.3742, 0.6312, 0.3582], ["Si", 0.6247, 0.3714, 0.3619], ["Si", 0.876, 0.1278, 0.3589], ["Si", 0.6201, 0.8843, 0.3596], ["Si", 0.87, 0.6267, 0.3598], ["Si", 1.0, 0.2519, 0.3181], ["Si", 0.2467, 0.9961, 0.3176], ["Si", 1.0, 0.7494, 0.3199], ["Si", 0.2496, 0.5032, 0.3188], ["Si", 0.5035, 0.2527, 0.3184], ["Si", 0.7507, 0.0016, 0.3191], ["Si", 0.5011, 0.7537, 0.3182], ["Si", 0.7477, 0.4979, 0.3195], ["Si", 0.125, 0.125, 0.278], ["Si", 0.375, 0.375, 0.278], ["Si", 0.125, 0.625, 0.278], ["Si", 0.375, 0.875, 0.278], ["Si", 0.625, 0.125, 0.278], ["Si", 0.875, 0.375, 0.278], ["Si", 0.625, 0.625, 0.278], ["Si", 0.875, 0.875, 0.278], ["Si", 0.0, 0.0, 0.2383], ["Si", 0.25, 0.25, 0.2383], ["Si", 0.0, 0.5, 0.2383], ["Si", 0.25, 0.75, 0.2383], ["Si", 0.5, 0.0, 0.2383], ["Si", 0.75, 0.25, 0.2383], ["Si", 0.5, 0.5, 0.2383], ["Si", 0.75, 0.75, 0.2383], ["Si", 0.125, 0.375, 0.1986], ["Si", 0.375, 0.125, 0.1986], ["Si", 0.125, 0.875, 0.1986], ["Si", 0.375, 0.625, 0.1986], ["Si", 0.625, 0.375, 0.1986], ["Si", 0.875, 0.125, 0.1986], ["Si", 0.625, 0.875, 0.1986], ["Si", 0.875, 0.625, 0.1986], ["Si", 0.0, 0.25, 0.1589], ["Si", 0.25, 0.0, 0.1589], ["Si", 0.0, 0.75, 0.1589], ["Si", 0.25, 0.5, 0.1589], ["Si", 0.5, 0.25, 0.1589], ["Si", 0.75, 0.0, 0.1589], ["Si", 0.5, 0.75, 0.1589], ["Si", 0.75, 0.5, 0.1589], ["Si", 0.125, 0.125, 0.1192], ["Si", 0.375, 0.375, 0.1192], ["Si", 0.125, 0.625, 0.1192], ["Si", 0.375, 0.875, 0.1192], ["Si", 0.625, 0.125, 0.1192], ["Si", 0.875, 0.375, 0.1192], ["Si", 0.625, 0.625, 0.1192], ["Si", 0.875, 0.875, 0.1192], ["Si", 0.0033, 0.9999, 0.0788], ["Si", 0.2545, 0.2472, 0.0772], ["Si", 0.0015, 0.5009, 0.0795], ["Si", 0.251, 0.7468, 0.0808], ["Si", 0.5029, 0.0004, 0.0776], ["Si", 0.7517, 0.2473, 0.0781], ["Si", 0.5045, 0.4968, 0.0789], ["Si", 0.7507, 0.7473, 0.0788], ["Si", 0.1297, 0.3814, 0.0393], ["Si", 0.3824, 0.1234, 0.0347], ["Si", 0.1343, 0.8733, 0.0409], ["Si", 0.3766, 0.6248, 0.0416], ["Si", 0.6282, 0.3715, 0.0372], ["Si", 0.8762, 0.121, 0.0376], ["Si", 0.6298, 0.8732, 0.0385], ["Si", 0.8768, 0.622, 0.0385], ["Si", 0.9879, 0.2697, 0.0017], ["Si", 0.2754, 0.9703, 0.9977], ["Si", 0.9949, 0.7644, 0.0015], ["Si", 0.2827, 0.4863, 0.9978], ["Si", 0.497, 0.2657, 0.992], ["Si", 0.7748, 0.9724, 0.9963], ["Si", 0.4786, 0.7669, 0.0024], ["Si", 0.7708, 0.4783, 0.998], ["O", 0.5875, 0.2504, 0.7972], ["Pr", 0.5842, 0.5962, 0.6684], ["N", 0.0972, 0.2081, 0.511], ["Pr", 0.0421, 0.5107, 0.9472], ["N", 0.4686, 0.1445, 0.7085], ["O", 0.512, 0.3913, 0.6719], ["O", 0.6234, 0.6558, 0.8911], ["N", 0.3331, 0.8812, 0.7407], ["O", 0.7303, 0.1927, 0.4427], ["O", 0.8567, 0.8173, 0.8703], ["N", 0.19, 0.5394, 0.5212], ["N", 0.257, 0.5218, 0.9496], ["O", 0.3605, 0.0871, 0.8191], ["O", 0.2013, 0.0149, 0.9577], ["Pr", 0.2581, 0.2186, 0.9419], ["O", 0.0511, 0.2508, 0.9586], ["O", 0.3031, 0.4181, 0.7326], ["Pr", 0.6846, 0.4398, 0.5661], ["N", 0.4115, 0.797, 0.8807], ["Pr", 0.6035, 0.1984, 0.6542], ["O", 0.6029, 0.8655, 0.8047], ["O", 0.6593, 0.6093, 0.6084], ["O", 0.7646, 0.3652, 0.8765], ["O", 0.1378, 0.8527, 0.8813], ["O", 0.3015, 0.2805, 0.4314], ["Pr", 0.1006, 0.8515, 0.7349], ["Pr", 0.3846, 0.9427, 0.6694], ["O", 0.6233, 0.9887, 0.5368], ["N", 0.5001, 0.7093, 0.5241], ["Pr", 0.6285, 0.7835, 0.5673], ["O", 0.291, 0.1208, 0.6292], ["O", 0.1823, 0.4229, 0.6245], ["Pr", 0.352, 0.6598, 0.7409], ["Pr", 0.7498, 0.1967, 0.9194], ["O", 0.8459, 0.1003, 0.5165], ["O", 0.8712, 0.1353, 0.7895], ["Pr", 0.7683, 0.1012, 0.5807], ["O", 0.2656, 0.9646, 0.531], ["N", 0.9053, 0.4, 0.5658], ["Pr", 0.2543, 0.1119, 0.4771], ["O", 0.7347, 0.515, 0.9534], ["O", 0.6766, 0.4005, 0.5007], ["O", 0.5552, 0.9938, 0.6231], ["O", 0.4444, 0.4564, 0.8645], ["Pr", 0.2076, 0.3493, 0.5518], ["O", 0.5126, 0.057, 0.4412], ["Pr", 0.7817, 0.6172, 0.7525], ["Pr", 0.8042, 0.3328, 0.8078], ["Pr", 0.5122, 0.4989, 0.929], ["O", 0.2437, 0.2546, 0.8785], ["N", 0.742, 0.0002, 0.9494], ["Pr", 0.6348, 0.6149, 0.4791], ["O", 0.6223, 0.63, 0.4056], ["O", 0.7702, 0.6488, 0.5345], ["O", 0.9222, 0.0904, 0.8766], ["O", 0.9966, 0.6379, 0.6193], ["O", 0.8794, 0.3715, 0.988], ["O", 0.1734, 0.868, 0.6544], ["Pr", 0.5239, 0.289, 0.4659], ["Pr", 0.2899, 0.3004, 0.6715], ["Pr", 0.7132, 0.9925, 0.4715], ["N", 0.8552, 0.4066, 0.7426], ["Pr", 0.958, 0.3941, 0.6336], ["Pr", 0.5238, 0.6605, 0.8324], ["N", 0.3852, 0.8725, 0.9801], ["Pr", 0.9774, 0.6123, 0.5485], ["Pr", 0.0214, 0.741, 0.8312], ["N", 0.0435, 0.721, 0.957], ["N", 0.8768, 0.3648, 0.4201], ["Pr", 0.2603, 0.7602, 0.9294], ["O", 0.3722, 0.8892, 0.4126], ["N", 0.0839, 0.9209, 0.8003], ["Pr", 0.4782, 0.2261, 0.8553], ["Pr", 0.9664, 0.9254, 0.9202], ["N", 0.829, 0.2151, 0.6497], ["Pr", 0.2913, 0.7496, 0.5119], ["Pr", 0.896, 0.8023, 0.6478], ["Pr", 0.7729, 0.9843, 0.83], ["O", 0.977, 0.9854, 0.4431], ["N", 0.4659, 0.4889, 0.4445], ["Pr", 0.9998, 0.7618, 0.4436], ["O", 0.5966, 0.2421, 0.5861], ["N", 0.9361, 0.9607, 0.5951], ["Pr", 0.2917, 0.884, 0.8295], ["O", 0.4054, 0.712, 0.6671], ["O", 0.162, 0.6406, 0.7057], ["Pr", 0.0328, 0.9908, 0.5313], ["O", 0.0237, 0.5412, 0.441], ["O", 0.1346, 0.1306, 0.4096], ["N", 0.7669, 0.7885, 0.4444], ["N", 0.0766, 0.3508, 0.8076], ["Pr", 0.8091, 0.5708, 0.8829], ["O", 0.8955, 0.8774, 0.9924], ["O", 0.0782, 0.2695, 0.6898], ["Pr", 0.4837, 0.0211, 0.7659], ["Pr", 0.8995, 0.1849, 0.7161], ["Pr", 0.5798, 0.8562, 0.9179], ["Pr", 0.4383, 0.0851, 0.5654], ["Pr", 0.0771, 0.0544, 0.6395], ["O", 0.9881, 0.6711, 0.7669], ["Pr", 0.9025, 0.2945, 0.492], ["O", 0.5285, 0.6912, 0.9641], ["O", 0.3781, 0.3675, 0.9934], ["O", 0.0396, 0.7883, 0.5093], ["Pr", 0.077, 0.4562, 0.7468], ["Pr", 0.2068, 0.6505, 0.6426], ["O", 0.5531, 0.5723, 0.7445], ["Pr", 0.2382, 0.4931, 0.4539], ["O", 0.7443, 0.5688, 0.8192], ["O", 0.2875, 0.651, 0.8089], ["N", 0.5227, 0.2573, 0.9429], ["O", 0.639, 0.0858, 0.872], ["Pr", 0.5031, 0.3532, 0.743], ["N", 0.228, 0.7164, 0.4449], ["O", 0.9682, 0.9729, 0.6935], ["N", 0.3785, 0.236, 0.5177], ["Pr", 0.0788, 0.1412, 0.8282], ["O", 0.7648, 0.7073, 0.6887], ["O", 0.047, 0.5539, 0.8814], ["Pr", 0.2154, 0.4573, 0.8485]]}, "structure_after_r2scan": {"lattice_angstrom": [[10.88, 0.0, 0.0], [0.0, 10.88, 0.0], [0.0, 0.0, 34.239]], "sites_fractional": [["Si", 0.0235, 0.0272, 0.3991], ["Si", 0.2313, 0.2367, 0.3904], ["Si", 0.9635, 0.4723, 0.4008], ["Si", 0.2736, 0.7726, 0.4013], ["Si", 0.4693, 0.9939, 0.3986], ["Si", 0.7722, 0.2611, 0.4018], ["Si", 0.5105, 0.5224, 0.3978], ["Si", 0.7222, 0.7425, 0.3994], ["Si", 0.1151, 0.3836, 0.3578], ["Si", 0.3721, 0.1263, 0.3541], ["Si", 0.1241, 0.8735, 0.3602], ["Si", 0.3726, 0.6312, 0.358], ["Si", 0.6233, 0.3709, 0.3618], ["Si", 0.875, 0.1257, 0.3593], ["Si", 0.6186, 0.8845, 0.3597], ["Si", 0.8676, 0.6261, 0.3602], ["Si", 0.9984, 0.2497, 0.3179], ["Si", 0.2462, 0.9959, 0.3173], ["Si", 0.9983, 0.7477, 0.3196], ["Si", 0.2491, 0.5026, 0.3185], ["Si", 0.5034, 0.2525, 0.318], ["Si", 0.7503, 0.0005, 0.3189], ["Si", 0.5005, 0.7534, 0.3181], ["Si", 0.7465, 0.4972, 0.3194], ["Si", 0.125, 0.125, 0.278], ["Si", 0.375, 0.375, 0.278], ["Si", 0.125, 0.625, 0.278], ["Si", 0.375, 0.875, 0.278], ["Si", 0.625, 0.125, 0.278], ["Si", 0.875, 0.375, 0.278], ["Si", 0.625, 0.625, 0.278], ["Si", 0.875, 0.875, 0.278], ["Si", 0.0, 0.0, 0.2383], ["Si", 0.25, 0.25, 0.2383], ["Si", 0.0, 0.5, 0.2383], ["Si", 0.25, 0.75, 0.2383], ["Si", 0.5, 0.0, 0.2383], ["Si", 0.75, 0.25, 0.2383], ["Si", 0.5, 0.5, 0.2383], ["Si", 0.75, 0.75, 0.2383], ["Si", 0.125, 0.375, 0.1986], ["Si", 0.375, 0.125, 0.1986], ["Si", 0.125, 0.875, 0.1986], ["Si", 0.375, 0.625, 0.1986], ["Si", 0.625, 0.375, 0.1986], ["Si", 0.875, 0.125, 0.1986], ["Si", 0.625, 0.875, 0.1986], ["Si", 0.875, 0.625, 0.1986], ["Si", 0.0, 0.25, 0.1589], ["Si", 0.25, 0.0, 0.1589], ["Si", 0.0, 0.75, 0.1589], ["Si", 0.25, 0.5, 0.1589], ["Si", 0.5, 0.25, 0.1589], ["Si", 0.75, 0.0, 0.1589], ["Si", 0.5, 0.75, 0.1589], ["Si", 0.75, 0.5, 0.1589], ["Si", 0.125, 0.125, 0.1192], ["Si", 0.375, 0.375, 0.1192], ["Si", 0.125, 0.625, 0.1192], ["Si", 0.375, 0.875, 0.1192], ["Si", 0.625, 0.125, 0.1192], ["Si", 0.875, 0.375, 0.1192], ["Si", 0.625, 0.625, 0.1192], ["Si", 0.875, 0.875, 0.1192], ["Si", 0.9994, 0.0026, 0.0793], ["Si", 0.2548, 0.2469, 0.0776], ["Si", 0.9999, 0.5022, 0.0793], ["Si", 0.2535, 0.7452, 0.0808], ["Si", 0.5021, 0.9988, 0.0772], ["Si", 0.7523, 0.2462, 0.0781], ["Si", 0.5046, 0.4954, 0.0788], ["Si", 0.7494, 0.7475, 0.0786], ["Si", 0.1307, 0.3823, 0.0401], ["Si", 0.3768, 0.1204, 0.0345], ["Si", 0.1308, 0.8745, 0.0439], ["Si", 0.3804, 0.6234, 0.0405], ["Si", 0.6257, 0.367, 0.0372], ["Si", 0.8721, 0.1195, 0.0363], ["Si", 0.6264, 0.8695, 0.0374], ["Si", 0.8741, 0.6222, 0.0377], ["Si", 0.9886, 0.2704, 0.0027], ["Si", 0.2631, 0.9668, 0.9984], ["Si", 0.999, 0.7679, 0.0036], ["Si", 0.2829, 0.4859, 0.9975], ["Si", 0.4929, 0.2593, 0.9924], ["Si", 0.7712, 0.9636, 0.9954], ["Si", 0.4772, 0.7662, 0.9993], ["Si", 0.7671, 0.4731, 0.9977], ["O", 0.5689, 0.2387, 0.7935], ["Pr", 0.5682, 0.5824, 0.6692], ["N", 0.0839, 0.2089, 0.5112], ["Pr", 0.0384, 0.5216, 0.9519], ["N", 0.451, 0.1203, 0.705], ["O", 0.4909, 0.3798, 0.672], ["O", 0.6173, 0.6169, 0.8885], ["N", 0.3091, 0.8587, 0.7551], ["O", 0.7228, 0.1906, 0.442], ["O", 0.8309, 0.8092, 0.8731], ["N", 0.1783, 0.5402, 0.5218], ["N", 0.2582, 0.5245, 0.9491], ["O", 0.3549, 0.0709, 0.8217], ["O", 0.1901, 0.0108, 0.9579], ["Pr", 0.2532, 0.2087, 0.9421], ["O", 0.0553, 0.2544, 0.9604], ["O", 0.2707, 0.3902, 0.7289], ["Pr", 0.6761, 0.4307, 0.5656], ["N", 0.4148, 0.7722, 0.8725], ["Pr", 0.5851, 0.1956, 0.6519], ["O", 0.6396, 0.888, 0.7852], ["O", 0.6153, 0.5928, 0.6059], ["O", 0.7155, 0.3264, 0.87], ["O", 0.1295, 0.829, 0.8823], ["O", 0.2955, 0.2832, 0.4311], ["Pr", 0.0802, 0.8417, 0.7415], ["Pr", 0.3881, 0.938, 0.665], ["O", 0.6104, 0.9838, 0.5358], ["N", 0.4885, 0.7115, 0.5201], ["Pr", 0.6138, 0.772, 0.5664], ["O", 0.2925, 0.1097, 0.6237], ["O", 0.1752, 0.4195, 0.6233], ["Pr", 0.3384, 0.6507, 0.7422], ["Pr", 0.7338, 0.1656, 0.9172], ["O", 0.8322, 0.0945, 0.5153], ["O", 0.8689, 0.1303, 0.785], ["Pr", 0.7527, 0.0885, 0.5791], ["O", 0.251, 0.9645, 0.5284], ["N", 0.896, 0.394, 0.5661], ["Pr", 0.2399, 0.1182, 0.4771], ["O", 0.7278, 0.5001, 0.9525], ["O", 0.6698, 0.3984, 0.4998], ["O", 0.5492, 0.9795, 0.6204], ["O", 0.4272, 0.4336, 0.8669], ["Pr", 0.199, 0.349, 0.5514], ["O", 0.5067, 0.058, 0.4404], ["Pr", 0.7694, 0.6026, 0.7513], ["Pr", 0.7861, 0.3171, 0.8017], ["Pr", 0.503, 0.4864, 0.9308], ["O", 0.2266, 0.2378, 0.8782], ["N", 0.7373, 0.9716, 0.9478], ["Pr", 0.627, 0.6112, 0.4787], ["O", 0.6209, 0.6283, 0.4058], ["O", 0.7582, 0.6417, 0.5362], ["O", 0.9217, 0.089, 0.8803], ["O", 0.9862, 0.6316, 0.6209], ["O", 0.8834, 0.3755, 0.989], ["O", 0.1868, 0.8578, 0.6475], ["Pr", 0.5163, 0.2884, 0.465], ["Pr", 0.2723, 0.2865, 0.6677], ["Pr", 0.6966, 0.9883, 0.4713], ["N", 0.858, 0.3996, 0.7386], ["Pr", 0.9487, 0.3857, 0.633], ["Pr", 0.4971, 0.6053, 0.8332], ["N", 0.3688, 0.8653, 0.9827], ["Pr", 0.9686, 0.6097, 0.5511], ["Pr", 0.9944, 0.7285, 0.8366], ["N", 0.0558, 0.7296, 0.9595], ["N", 0.8759, 0.3609, 0.4201], ["Pr", 0.2714, 0.7532, 0.9289], ["O", 0.3699, 0.887, 0.4111], ["N", 0.0481, 0.9117, 0.8053], ["Pr", 0.4802, 0.2113, 0.855], ["Pr", 0.9632, 0.9132, 0.9216], ["N", 0.8002, 0.2179, 0.6502], ["Pr", 0.2765, 0.7504, 0.5111], ["Pr", 0.881, 0.7971, 0.6487], ["Pr", 0.7824, 0.9744, 0.8234], ["O", 0.9864, 0.9798, 0.443], ["N", 0.4624, 0.4874, 0.4434], ["Pr", 0.9932, 0.7568, 0.4449], ["O", 0.5832, 0.2341, 0.5839], ["N", 0.9251, 0.9518, 0.5935], ["Pr", 0.2736, 0.8756, 0.8292], ["O", 0.3974, 0.7042, 0.6715], ["O", 0.1482, 0.6393, 0.7088], ["Pr", 0.0183, 0.9867, 0.5297], ["O", 0.024, 0.5389, 0.4392], ["O", 0.1354, 0.1287, 0.4082], ["N", 0.7603, 0.7875, 0.4455], ["N", 0.0467, 0.3519, 0.8138], ["Pr", 0.7941, 0.5166, 0.88], ["O", 0.9015, 0.8814, 0.9935], ["O", 0.067, 0.2248, 0.6752], ["Pr", 0.4744, 0.0083, 0.7665], ["Pr", 0.8927, 0.1757, 0.7115], ["Pr", 0.6076, 0.8279, 0.9049], ["Pr", 0.4264, 0.0822, 0.5628], ["Pr", 0.0794, 0.0341, 0.6364], ["O", 0.9712, 0.6623, 0.7701], ["Pr", 0.8875, 0.2906, 0.4926], ["O", 0.5203, 0.6964, 0.9587], ["O", 0.3769, 0.3659, 0.9911], ["O", 0.0269, 0.7826, 0.5099], ["Pr", 0.0667, 0.4621, 0.7543], ["Pr", 0.198, 0.644, 0.6461], ["O", 0.5379, 0.5505, 0.7453], ["Pr", 0.2352, 0.4938, 0.4552], ["O", 0.7324, 0.5425, 0.8161], ["O", 0.2706, 0.5933, 0.807], ["N", 0.5172, 0.2467, 0.9431], ["O", 0.6301, 0.0533, 0.87], ["Pr", 0.4711, 0.3378, 0.7409], ["N", 0.2236, 0.7167, 0.4444], ["O", 0.9651, 0.9527, 0.6906], ["N", 0.3692, 0.2399, 0.5165], ["Pr", 0.0673, 0.1416, 0.833], ["O", 0.7481, 0.6875, 0.6868], ["O", 0.0193, 0.5428, 0.8861], ["Pr", 0.1925, 0.4453, 0.855]]}, "definitions": "The barrier for holes is the channel's valence edge less the insulator's, and that for electrons is the insulator's conduction edge less the channel's. By our own rule, the glass's valence edge passes over one filled level for every 20 anions, which in oxides usually puts it 0.2 to 0.7 eV under the highest, and with nitrogen can put it further. Its conduction edge passes over up to as many empty levels that are spread over fewer than ten atoms.", "run_times": ["r²SCAN and HSE06 on the channel's crystal in our DFT code (8 atoms): 26 s on 16 vCPUs (Intel Xeon).", "melt, quench and vibrations of the glass with PET-MAD, 6 runs (92 atoms): 752 to 1,828 s each on 4 vCPUs (AMD EPYC, Intel Xeon).", "r²SCAN relaxation of the glass in our DFT code, 6 runs (92 atoms): 438 to 1,367 s each on 16 vCPUs (AMD EPYC, Intel Xeon).", "levels of the glass in our DFT code, once with HSE06 and twice with dielectric-dependent PBE0, 6 runs (92 atoms): 256 to 872 s each on 16 vCPUs (AMD EPYC, Intel Xeon).", "melt and quench of the insulator on the channel with PET-MAD, 10 runs (208 atoms): 530 to 1,343 s each on 16 vCPUs (AMD EPYC, Intel Xeon).", "r²SCAN relaxation of the stack in our DFT code, 10 runs (208 atoms): 172 to 524 s each on 16 vCPUs (AMD EPYC, Intel Xeon)."]}